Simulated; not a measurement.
{"fragment": "SiCl3OC(CH3)(CHC(CH3)(O))", "formula": "SiC5H7O2Cl3", "face": "NiSi₂(111)", "about": "Part of a network of reactions for the thermal atomic layer deposition of NiSi2 on itself. The slab was cut from the crystal at rev-vdW-DF2's lattice (a = 5.437 Å), and is 10.9 Å thick, with its lowest 50% of atoms held and Si outermost. In rev-vdW-DF2 it had the lowest surface energy of 18 endings of 9 low-index faces that aren't polar, each in its smallest cell, at chemical potentials midway between those of the film's equilibria with its two neighbouring solids. In rev-vdW-DF2's tests of this slab with Cl, CO and an adatom, a finer k-mesh than the energies' moved an energy of adsorption by up to 0.02 eV (2.5%), a wider cell (where the site was the same) by 0.009 eV (1.1%), and more held layers by 0.01 eV (1.2%), where the percentages are of those energies' mean size.", "method": "Plane-wave PAW DFT. rev-vdW-DF2 made the structures and vibrations, from starts that learned potentials proposed, and r²SCAN+rVV10, optB88-vdW and RPBE are single points on those structures. optB88-vdW is close kin to rev-vdW-DF2, so their agreement shows little, and RPBE has no dispersion, so it binds large fragments too weakly. A star marks what is adsorbed. Each fragment is alone in its cell on a clean face, where a film that grows is crowded and rough. Energies are electronic, with no zero-point energy unless they say so. The slab is Ni48Si96, with its lowest 72 atoms held, in a cell of 1.54 nm² by 30 Å, with a dipole correction. Its k-mesh is 2×2 shifted for structures and 2×2 shifted for energies, which are extrapolated from a Gaussian smearing of 0.2 eV. Each energy had a search for lower electronic states. rev-vdW-DF2's also tested for a magnet, and the other methods have spin only where it found one. Free molecules and solids were relaxed in rev-vdW-DF2 too, in cells and meshes of their own, and each method has one cutoff for them and the slab. Atoms count as bonded within 1.22 times the sum of their covalent radii plus 0.1 Å, and hollows of different stacking aren't told apart. Wavenumbers are with the slab held still, so by the reduced mass the stretch of a bond to one of its atoms is too low, by up to about half where that atom is much the lighter.", "search": "The learned potential PET-MAD relaxed 112 starts, which were made by bringing the free molecule down onto the face, so a form that lies behind a barrier isn't among them. It then tried 96 changes to the lowest. Another learned potential relaxed 144 more starts. DFT relaxed 2 of the proposed structures.", "known_errors": ["Against 9 binding energies of H, O and small molecules on Ru, Rh and Ir, derived from measurements, the mean absolute error was 0.33 eV (29% of the mean size) in rev-vdW-DF2, 0.49 (43%) in r²SCAN+rVV10, 0.33 (29%) in optB88-vdW and 0.29 (25%) in RPBE. In rev-vdW-DF2, all of them were too strong. RPBE's error is mostly that of NH₃ and two alkanes, which it binds too weakly or not at all. In rev-vdW-DF2, 7 differences between them of over 0.2 eV (0.61 on average) were 25% off, and 100% had the right sign. So rev-vdW-DF2 missed our pass mark (0.2 eV and 25%, with differences under 50% off and 85% right in sign). Trends between faces are barely tested. No measured case had a halogen, a precursor or a large ligand, or was on Mo or a compound.", "A random 75 early fragments were searched again, about three times as hard and from another seed. In rev-vdW-DF2 that found a state over 0.1 eV lower (3% of a mean formation energy) in 6 of them, by at most 0.8 eV. The larger ones among them had had about 50 to 65 starts on PET-MAD, where later ones have 112."], "adsorption_energy_eV": {"reaction": "SiCl3OC(CH3)(CHC(CH3)(O))(g) → SiCl3OC(CH3)(CHC(CH3)(O))*", "rev-vdW-DF2": -1.64, "r²SCAN+rVV10": -1.86, "optB88-vdW": -1.83, "RPBE": -0.04, "range": "1.82 eV, 136% of their mean size (0.22 eV without RPBE)", "signs": "agree"}, "formation_energy_eV": {"reaction": "5 CH4(g) + 2 H2O(g) + SiH4(g) + 3 HCl(g) → SiCl3OC(CH3)(CHC(CH3)(O))* + 12 H2(g)", "rev-vdW-DF2": 0.87, "r²SCAN+rVV10": 1.17, "optB88-vdW": 0.45, "RPBE": 4.01, "range": "3.56 eV, 219% of their mean size (0.72 eV without RPBE)", "signs": "agree"}, "desorption": {"about": "Whole, by detailed balance with an ideal gas, assuming that every collision sticks with no barrier, on 15 sites a nm². It may react sooner. The adsorbate's atoms vibrate harmonically on a rigid slab, with imaginary modes and those under 50 cm⁻¹ raised to that, which understates the entropy of what is loosely bound.", "°C": [200, 300, 400], "rev-vdW-DF2_zero_point_change_on_adsorbing_eV": -0.01, "free_energy_of_adsorption_at_10_Pa_eV": {"rev-vdW-DF2": [-0.13, 0.18, 0.48], "r²SCAN+rVV10": [-0.35, -0.04, 0.27], "optB88-vdW": [-0.32, -0.01, 0.3]}, "log10_rate_constant_per_s": {"rev-vdW-DF2": [2.3, 5.2, 7.3], "r²SCAN+rVV10": [0.0, 3.3, 5.7], "optB88-vdW": [0.4, 3.6, 5.9], "range": [2.3, 1.9, 1.6]}, "unbound_at_this_structure_or_too_weakly_bound_for_a_rate_in": ["RPBE"]}, "in_rev-vdW-DF2": {"bonded": "O to 1 Si; C to 1 Si", "bonds_to_the_slab_Å": {"O6–Si(s)": [1.7], "C9–Si(s)": [2.03]}, "own_bonds_Å": {"C1–C5": 1.49, "C5–O6": 1.39, "C5–C7": 1.35, "C7–C9": 1.48, "C9–C10": 1.52, "C9–O14": 1.44, "O14–Si15": 1.62, "Si15–Cl16": 2.04, "Si15–Cl17": 2.05, "Si15–Cl18": 2.05}, "bader_charge_e": -1.34, "bader_charges_e": {"C1": 0.03, "C5": 0.47, "O6": -1.33, "C7": -0.07, "C9": 0.0, "C10": 0.01, "O14": -1.37, "Si15": 2.97, "Cl16": -0.74, "Cl17": -0.73, "Cl18": -0.74}, "work_function_eV": {"clean": 4.74, "with_it": 4.66}, "largest_move_of_a_slab_atom_Å": 0.09, "wavenumbers_cm-1": "21 31 34 67 82 89 95 110 127 151 161 185 212 217 243 257 269 291 332 360 419 443 458 525 569 577 587 661 680 828 848 937 973 997 1000 1032 1079 1140 1193 1311 1353 1355 1402 1415 1426 1436 1600 2864 2934 2978 2982 2999 3017 3072", "poses_and_their_eV_above_it_on_the_structures_mesh": [["O to 1 Si; C to 1 Si", 0.0], ["O to 1 Si; C to 1 Si", 0.14]], "structure_Å": "C1 0.00 0.00 3.15; H2 0.88 -0.03 2.47; H3 0.14 0.82 3.86; H4 -0.02 -0.96 3.69; C5 -1.26 0.13 2.37; O6 -1.66 -1.07 1.79; C7 -2.03 1.22 2.14; H8 -3.02 1.00 1.70; C9 -1.71 2.66 2.10; C10 -2.72 3.57 2.78; H11 -2.67 3.46 3.87; H12 -3.74 3.30 2.46; H13 -2.55 4.63 2.52; O14 -0.35 2.93 2.48; Si15 0.37 3.83 3.61; Cl16 2.36 3.43 3.44; Cl17 -0.24 3.30 5.50; Cl18 0.07 5.84 3.39; Si(s) -1.74 -1.04 0.09; Si(s) -1.74 2.84 0.08"}, "run_times": ["a search for a fragment's poses with the learned potential PET-MAD (162 atoms): 1,711 s on 16 vCPUs (AMD EPYC).", "relaxations with a learned potential, and not DFT (162 atoms): 57 s on one shared H100.", "rev-vdW-DF2 relaxation of a slab, 3 runs (144 to 162 atoms): 56 to 460 s each on 16 vCPUs (AMD EPYC, Intel Xeon).", "rev-vdW-DF2 single point on a slab, with a search for lower electronic states, 3 runs (144 to 162 atoms): 43 to 570 s each on 16 vCPUs (AMD EPYC).", "r²SCAN+rVV10 single point on a slab, with a search for lower electronic states, 2 runs (144 to 162 atoms): 225 to 229 s each on 16 vCPUs (AMD EPYC).", "optB88-vdW single point on a slab, with a search for lower electronic states, 2 runs (144 to 162 atoms): 49 to 368 s each on 16 vCPUs (AMD EPYC, Intel Xeon).", "RPBE single point on a slab, with a search for lower electronic states, 2 runs (144 to 162 atoms): 35 to 46 s each on 16 vCPUs (AMD EPYC).", "rev-vdW-DF2 force constants of an adsorbate by finite differences in the DFT code, 3 runs (162 atoms): 996 to 2,408 s each on 16 vCPUs (AMD EPYC, Intel Xeon)."]}